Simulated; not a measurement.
{"formula": "Se2S", "space_group": "C2", "property": "Seebeck coefficient against doping and temperature", "of": {"carriers": "electrons"}, "method": {"name": "Boltzmann equation at a constant relaxation time, on r²SCAN's bands with spin–orbit coupling and without rVV10", "program": "The DFT code and BoltzTraP2 26.3.1", "known_error": "In our only tests with gaps over 1 eV in r²SCAN, on three oxides and TiCoSb, whose gaps reach 2.2 eV, it fell short of all 14 measured coefficients, typically by a third."}, "notes": ["BoltzTraP2 interpolated the bands from 664 k-points that symmetry leaves distinct, and misses further points near the edges by about 1 meV.", "Each mass is that of one parabolic band with as many electrons and the same conductivity or Seebeck coefficient.", "The values without an axis are for grains of all orientations side by side. In so low a symmetry the axes are the conductivity's principal ones, which are found anew at each doping and temperature.", "While one sign of carrier conducts, the coefficient depends on how the relaxation time changes with energy, and not on its length. The second set of values has scattering in proportion to the density of states, which in doped crystals missed measurements by more, nearly always falling short, and sometimes had the wrong sign.", "Doping only moves the Fermi level in the static crystal's bands, which is crude at 10²¹ per cm³. Phonon drag and polarons are left out, and whether the crystal can be so doped or so heated isn't calculated.", "The remaining notes are on the crystal's structure and ground state.", "The gap in r²SCAN+rVV10 is typically 20 to 30% too narrow, by our tests."], "caution": "Some of these results are doubtful; see the notes after them.", "structure": {"cell": {"a": 7.288, "b": 4.448, "c": 4.824, "beta": 90.69}, "sites": [["Se", "4c", 0.1148, 0, 0.3256], ["S", "2a", 0, 0.6933, 0]], "relaxed_in": "r²SCAN+rVV10", "starting_structure": "a calculated one from the Alexandria database"}, "values": {"net_doping_per_cm3": [1e+18, 1e+19, 1e+20, 1e+21], "seebeck_coefficient_microvolt_per_K": {"300 K": [-478, -288, -137, -58], "600 K": [-618, -422, -240, -116], "900 K": [-704, -509, -318, -161]}, "seebeck_coefficient_with_scattering_by_density_of_states_microvolt_per_K": {"300 K": [-375, -186, -54, 2], "600 K": [-502, -306, -130, -19], "900 K": [-583, -386, -197, -54]}, "seebeck_coefficient_by_axis_microvolt_per_K": {"best conducting": {"300 K": [-476, -286, -136, -63], "600 K": [-621, -425, -244, -124], "900 K": [-712, -517, -326, -170]}, "second": {"300 K": [-489, -299, -142, -53], "600 K": [-620, -423, -238, -102], "900 K": [-695, -499, -306, -144]}, "third": {"300 K": [-470, -280, -130, -52], "600 K": [-606, -410, -228, -106], "900 K": [-693, -498, -308, -156]}}, "conductivity_over_relaxation_time_1e18_per_ohm_m_s": {"300 K": [0.061, 0.59, 4.9, 31], "600 K": [0.043, 0.42, 3.9, 28], "900 K": [0.033, 0.32, 3.1, 25]}, "conductivity_over_relaxation_time_by_axis_1e18_per_ohm_m_s": {"best conducting": {"300 K": [0.1, 0.99, 8.0, 52], "600 K": [0.071, 0.71, 6.5, 49], "900 K": [0.056, 0.55, 5.4, 44]}, "second": {"300 K": [0.047, 0.46, 4.1, 26], "600 K": [0.035, 0.35, 3.3, 23], "900 K": [0.026, 0.26, 2.5, 19]}, "third": {"300 K": [0.034, 0.33, 2.6, 14], "600 K": [0.022, 0.22, 2.0, 13], "900 K": [0.016, 0.16, 1.5, 11]}}, "undoped_seebeck_coefficient_microvolt_per_K": {"900 K": 116}, "undoped_seebeck_coefficient_with_scattering_by_density_of_states_microvolt_per_K": {"900 K": -237}, "undoped_seebeck_coefficient_by_axis_microvolt_per_K": {"best conducting": {"900 K": 58}, "second": {"900 K": 92}, "third": {"900 K": 301}}, "undoped_conductivity_over_relaxation_time_1e18_per_ohm_m_s": {"900 K": 0.0021}, "undoped_conductivity_over_relaxation_time_by_axis_1e18_per_ohm_m_s": {"best conducting": {"900 K": 0.0034}, "second": {"900 K": 0.0017}, "third": {"900 K": 0.0013}}, "undoped_carriers_of_each_sign_per_cm3": {"900 K": 2.9e+16}, "fermi_level_above_the_conduction_band_bottom_eV": {"300 K": [-0.07, -0.01, 0.07, 0.23], "600 K": [-0.23, -0.11, 0.02, 0.2], "900 K": [-0.42, -0.24, -0.06, 0.16]}, "conductivity_mass_in_electron_masses": {"300 K": [0.46, 0.48, 0.58, 0.92], "600 K": [0.66, 0.66, 0.72, 1.0], "900 K": [0.87, 0.87, 0.9, 1.1]}, "seebeck_mass_in_electron_masses": {"300 K": [0.89, 0.93, 1.2, 2.0], "600 K": [1.3, 1.3, 1.4, 2.1], "900 K": [1.7, 1.7, 1.8, 2.3]}, "highest_power_factor_over_relaxation_time_1e10_W_per_m_K2_s": {"300 K": 10, "600 K": 37, "900 K": 65}, "doping_at_that_power_factor_per_cm3": {"300 K": 1e+21, "600 K": 1e+21, "900 K": 1e+21}, "seebeck_coefficient_at_that_power_factor_microvolt_per_K": {"300 K": -58, "600 K": -116, "900 K": -161}, "with_a_coefficient_of_at_least_100_microvolt_per_K": {"highest_power_factor_over_relaxation_time_1e10_W_per_m_K2_s": {"300 K": 9.3}, "doping_at_that_power_factor_per_cm3": {"300 K": 2e+20}, "seebeck_coefficient_at_that_power_factor_microvolt_per_K": {"300 K": -109}}, "gap_of_these_bands_eV": 1.46}, "ground_state": {"method": "r²SCAN+rVV10", "program": "dft", "energy_above_hull_meV_per_atom": 35, "magnetic_order": "none"}, "notes_on_the_results": {"notes": ["The bands have a gap of 1.46 eV, against a gap of 1.47 eV without spin–orbit coupling.", "Within 0.3 eV of their bottom, the conduction bands have minima at a point near k = (0.01, 0.66, −0.5) (2 valleys), at the zone-boundary point k = (0, 0, 0.5) (one valley, 0.05 eV higher) and at the zone-boundary point k = (0, 0, 0.5) (one valley, 0.20 eV higher). Here k is in the reciprocal axes of the conventional cell. Valleys with a barrier of under 15 meV between them count as one.", "The undoped values hang on the gap, and the coefficient above all on the assumption that electrons and holes have the same relaxation time. At 900 K the two sets disagree even in its sign, so the bands alone don't settle it. At 900 K they hold only for a perfect crystal, since a real one's defects can outnumber so few carriers. At 300 and 600 K the gap is too wide for the sums to give them.", "The highest power factor is sought among the dopings of 10¹⁷ to 10²¹ per cm³ that give the coefficient the carriers' own sign, and leave the Fermi level within 0.5 eV of the gap. At 300, 600 and 900 K it is still rising at one of those limits. At 300 K its coefficient is under 100 μV/K in size, so the carriers' own conduction of heat would leave a poor thermoelectric."]}, "run_times": {"this_property": ["r²SCAN single point, 2 runs (3 atoms): 6 s (128 k-points) and 9 s (486 k-points) on 4 vCPUs (Intel Xeon).", "r²SCAN single point with band energies, 3 runs (3 atoms, 128 k-points): from 6 s (bands at 27 k-points) to 11 s (bands at 215 k-points) on 4 vCPUs (Intel Xeon), summing to 24 s.", "r²SCAN+SOC single point with band energies, 3 runs (3 atoms, 128 k-points): from 9 s (bands at 140 k-points) to 13 s (bands at 301 k-points) on 16 vCPUs (AMD EPYC), summing to 33 s.", "BoltzTraP2, band interpolation and Boltzmann transport (3 atoms, 12 bands, 664 irreducible k-points): 17 s on 4 vCPUs (AMD EPYC).", "BoltzTraP2, band interpolation and search for valleys (3 atoms, 12 bands, 664 irreducible k-points): 13 s on 4 vCPUs (AMD EPYC).", "Together these used 13 vCPU-minutes."]}}